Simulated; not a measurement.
{"formula": "ZnFe2F6", "space_group": "P4_2/mnm", "property": "refractive index and optical absorption", "method": {"name": "r²SCAN+U by independent particles, moved to HSE06's gap, without excitons, local fields, phonons or spin–orbit coupling", "program": "dft", "known_error": "We have no test on magnets, and in our tests on 54 other crystals with direct gaps over 1.2 eV, it missed the refractive index measured below the gap by 3% on average."}, "notes": ["In a magnet one shift for all transitions is crude, and those within an ion's own shell, which colour many such crystals, are missing.", "The onsets share the error of HSE06's gap. In our tests on 44 magnetic insulators of 3d metals, HSE06 missed the measured gap, mostly an edge of absorption, by 0.7 eV on average, and was usually too wide.", "The remaining notes are on the crystal's structure and ground state.", "In our tests on five chlorides and bromides, the gap in r²SCAN with a U was up to 1.5 eV too narrow. We have tested no fluoride, whose gap may be several eV too narrow.", "r²SCAN+U can choose the wrong magnetic order, or give one to a crystal that really has none."], "caution": "Some of these results are doubtful; see the notes after them.", "values": {"refractive_index_at_long_wavelengths": 1.54, "electronic_permittivity": 2.37, "refractive_index_at_589_nm": 1.55, "refractive_index_at_589_nm_by_polarisation": {"across c": 1.55, "along c": 1.56}, "birefringence_at_long_wavelengths": 0.013, "birefringence_at_589_nm": 0.013, "abbe_number": 63, "onset_of_direct_absorption_at_1_per_μm_eV": 5.95, "onset_above_band_gap_eV": 2.71, "onset_of_direct_absorption_at_10_per_μm_eV": 6.89, "direct_absorption_at_589_nm_per_μm": 0, "efficiency_of_an_ideal_solar_cell_0.5_μm_thick_by_direct_absorption_percent": 0.0}, "structure": {"cell": {"a": 4.701, "c": 9.769}, "sites": [["Zn", "2a", 0, 0, 0], ["Fe", "4e", 0, 0, 0.3336], ["F", "4f", 0.2987, 0.2987, 0], ["F", "8j", 0.3022, 0.3022, 0.3373]], "relaxed_in": "r²SCAN+U (U = 2.5 eV on Fe)", "starting_structure": "a calculated one from the Alexandria database"}, "ground_state": {"method": "r²SCAN+U", "program": "dft", "energy_above_hull_meV_per_atom": 3, "magnetic_order": "antiferromagnetic"}, "notes_on_the_results": {"notes": ["Every transition is moved up by 0.72 eV, which makes the least direct gap 3.24 eV, as in HSE06. That is also its band gap.", "The transition across r²SCAN+U's least direct gap, at Γ, is forbidden or nearly so: its Kane energy 2|p|²/m is under 0.01 eV. No transition at that point up to 3.0 eV higher has a mean Kane energy of 1 eV.", "Direct absorption that is under 1 per μm, but can still matter in a thick piece, begins at the least direct gap of 3.24 eV.", "Some polarisation reaches 1 per μm at 4.71 eV, but from 4.91 to 5.91 eV none does, and only at 5.98 eV do they all. By axis, it is first reached at 5.98 eV across c and 4.71 eV along c.", "Up to 10 eV, the mean ε₂, smoothed, has a peak of 1.4 at 9.0 eV.", "A weaker band lies below the main absorption, and the onset at 1 per μm may be either's."]}, "run_times": {"this_property": ["HSE06 single point with band energies (18 atoms, 75 k-points, bands at 1 k-point, spin-polarised): 85 s on 16 vCPUs (AMD EPYC).", "r²SCAN+U single point with independent-particle optics (18 atoms, 192 k-points, 70 empty bands, spin-polarised): 26 min on 4 vCPUs (AMD EPYC).", "r²SCAN+U single point with independent-particle optics (18 atoms, 192 k-points, 1 k-point for the optics, 48 empty bands, spin-polarised): 30 s on 16 vCPUs (AMD EPYC).", "Together these used 2.3 vCPU-hours."]}}